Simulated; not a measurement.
{"formula": "BaSrGa3", "space_group": "Cmcm", "property": "plasma frequency and Fermi velocity", "method": {"name": "r²SCAN", "program": "The DFT code and BoltzTraP2 26.3.1", "known_error": "In our tests on 28 metals, its plasma frequencies missed the measured ones by 13% in the median and were mostly too high, most of all in the magnets Fe and FeSn, at 1.7 and 2.6 times the measured."}, "notes": ["BoltzTraP2 interpolated the bands from 345 irreducible k-points. The sums over the Fermi surface are at 300 K, without spin–orbit coupling. The plasma frequency is Drude's, unscreened. All electrons are taken to have one mean free path λ, which isn't calculated. Correlations that make electrons heavier are left out."], "structure": {"cell": {"a": 4.846, "b": 28.187, "c": 4.362}, "sites": [["Ba", "4c", 0, 0.1975, 0.25], ["Sr", "4c", 0, 0.9346, 0.25], ["Ga", "4c", 0, 0.3432, 0.25], ["Ga", "4c", 0, 0.5219, 0.25], ["Ga", "4c", 0, 0.6103, 0.25]], "relaxed_in": "r²SCAN", "starting_structure": "a calculated one from the Alexandria database"}, "values": {"plasma_frequency_eV": 2.17, "rms_fermi_velocity_1e5_m_per_s": 2.68, "resistivity_times_mean_free_path_1e-16_ohm_m2": 31.1, "lowest_plasma_frequency_eV": 0.83, "highest_plasma_frequency_eV": 3.03, "resistivity_times_mean_free_path_along_best_axis_1e-16_ohm_m2": 17.2, "resistivity_times_mean_free_path_along_worst_axis_1e-16_ohm_m2": 144}, "ground_state": {"method": "r²SCAN", "program": "dft", "energy_above_hull_meV_per_atom": 20, "magnetic_order": "none"}, "notes_on_the_results": {"notes": ["The plasma frequency is 3.03 eV along c, 2.08 along a and 0.83 along b, with a root mean square of 2.17. On their own k-mesh, these sums have 0.75 states per eV and atom at the Fermi level.", "The resistivity times λ is 17.2 × 10⁻¹⁶ Ω m² along c, 32.0 along a and 144 along b, with a harmonic mean of 31.1."]}, "run_times": {"this_property": ["r²SCAN single point with band energies, 5 runs (10 atoms, 144 k-points): from 13 s (bands at 60 k-points) to 32 s (bands at 345 k-points) on 16 vCPUs (AMD EPYC), summing to 1.8 min.", "BoltzTraP2, band interpolation and Boltzmann transport, 3 runs (10 atoms, 7 bands): from 3 s (60 irreducible k-points) to 4 s (345 irreducible k-points) on 4 vCPUs (AMD EPYC), summing to 10 s.", "Together these used 30 vCPU-minutes."]}}